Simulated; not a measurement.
{"formula": "Cs2CuPS4", "space_group": "Fddd", "property": "Bader charges", "method": {"name": "r²SCAN+rVV10, with Bader's analysis of the density", "program": "our DFT code", "known_error": "In our tests on over 100 crystals, our DFT code's and VASP's mean charges of an element differed by 0.01 e in the median, and by about 0.3 e at most, in perchlorates, where our DFT code's match a calculation with all the electrons."}, "notes": ["A Bader charge is not an oxidation state: in a salt it's usually smaller, and in an alloy it also counts how the atoms share the space.", "Our own script averages the atoms' charges, and gives any maximum of the density on a bond between two like atoms of a non-metal or metalloid to those atoms.", "The remaining notes are on the crystal's structure and ground state.", "r²SCAN+rVV10 puts Cu's and Ag's filled d levels too high, so such a compound's gap is typically 0.6 to 1.1 eV too narrow, and can close."], "values": {"mean_charges_e": {"Cs": 0.83, "Cu": 0.47, "P": 1.52, "S": -0.91}, "mean_basin_volumes_Å3": {"Cs": 38.0, "Cu": 14.8, "P": 10.2, "S": 31.7}}, "structure": {"origin_choice": 2, "cell": {"a": 5.829, "b": 13.001, "c": 24.031}, "sites": [["Cs", "16g", 0.125, 0.125, 0.3002], ["Cu", "8a", 0.125, 0.125, 0.125], ["P", "8b", 0.125, 0.125, 0.625], ["S", "32h", 0.0885, 0.2863, 0.8266]], "relaxed_in": "r²SCAN+rVV10", "starting_structure": "a calculated one from the Alexandria database"}, "ground_state": {"method": "r²SCAN+rVV10", "program": "our DFT code", "energy_above_hull_meV_per_atom": 43, "magnetic_order": "none"}, "run_times": {"this_property": ["Our DFT code, r²SCAN+rVV10 single point with Bader charges (16 atoms, 120 k-points): 22 s on 16 vCPUs (Intel Xeon)."]}}